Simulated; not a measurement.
{"formula": "Yb4OCl6", "space_group": "P6_3mc", "property": "effective masses", "method": {"name": "r²SCAN without spin–orbit coupling or phonons, as the bare bands' conductivity masses, averaged over each edge's carriers at 300 K", "program": "The DFT code and BoltzTraP2 26.3.1"}, "notes": ["A carrier's mass is the harmonic mean over directions.", "The distance to the next band is the least at one k-point, among the states within 0.1 eV of the edge.", "A density-of-states mass gives the effective density of states at 300 K, and can lie under the conductivity mass where a band isn't parabolic.", "Spin–orbit coupling on its heavy atoms can change the masses markedly.", "Values are capped at 50 mₑ. A heavier mass is only rough, and the interpolation's noise can make it far too light.", "r²SCAN puts ytterbium's filled 4f states too high, so the holes here may be theirs where a real crystal's aren't.", "The remaining notes are on the crystal's structure and ground state.", "r²SCAN binds trivalent Yb too weakly, by about 0.6 eV for each Yb atom beyond its usual error, and divalent YbCl₂ by 0.4, in our tests against measurement.", "r²SCAN puts ytterbium's filled 4f states too high, so the real gap may be much wider than r²SCAN's.", "With spin–orbit coupling a gap in r²SCAN is usually too narrow, so it needn't be nearer the real one than the gap without."], "caution": "Some of these results are doubtful; see the notes after them.", "values": {"electron_mass_mₑ": 0.36, "electron_masses_by_direction_mₑ": {"in the ab plane": 0.37, "along c": 0.34}, "electron_density_of_states_mass_mₑ": 0.35, "effective_density_of_conduction_states_at_300_K_per_cm3": 5.3e+18, "conduction_bottom_at": "Γ", "distance_to_the_next_conduction_band_eV": 0.69, "hole_mass_mₑ": "over 50", "hole_masses_by_direction_mₑ": {"in the ab plane": "over 50", "along c": "over 50"}, "hole_density_of_states_mass_mₑ": 44, "effective_density_of_valence_states_at_300_K_per_cm3": 7.3e+21, "valence_top_at": "K", "distance_to_the_next_valence_band_eV": 0.0}, "structure": {"cell": {"a": 9.051, "c": 6.819}, "sites": [["Yb", "2b", "1/3", "2/3", 0], ["Yb", "6c", 0.1976, 0.8024, 0.4334], ["O", "2b", "1/3", "2/3", 0.3256], ["Cl", "6c", 0.1384, 0.8616, 0.0464], ["Cl", "6c", 0.4643, 0.5357, 0.7213]], "relaxed_in": "r²SCAN", "starting_structure": "a calculated one from the Materials Project"}, "ground_state": {"method": "r²SCAN", "program": "dft", "energy_above_hull_meV_per_atom": 0, "magnetic_order": "none"}, "notes_on_the_results": {"notes": ["Holes, whose edge lies at K: 500 mₑ in the ab plane and 190 along c, with a harmonic mean of 330. Their density-of-states mass, with all bands and valleys, is 44.0 mₑ. At the edge's own wavevector, the next band lies 0.04 eV lower. Among the states within 0.1 eV of the edge, that vertical distance falls to zero.", "The gap of these bands, 0.95 eV, is well under HSE06's, 3.02, so their edges may be other states than the real ones, or have other shapes.", "The remaining notes are on the crystal's structure and ground state.", "The ground state's band edges weren't searched for again with spin–orbit coupling, so its gap with that may be too wide."], "on_the_method": {"known_error": "We have no test on bands as narrow as its holes', whose masses depend strongly on the functional, and whose real carriers often hop as small polarons."}}, "run_times": {"this_property": ["r²SCAN single point with band energies, 5 runs (22 atoms, 80 k-points): from 14 s (bands at 20 k-points) to 2.5 min (bands at 320 k-points) on 16 vCPUs (AMD EPYC), summing to 5.9 min.", "BoltzTraP2, band interpolation and Boltzmann transport (22 atoms, 57 bands, 71 irreducible k-points): 14 s on 4 vCPUs (AMD EPYC).", "Together these used 96 vCPU-minutes."]}}